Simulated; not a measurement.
{"formula": "Rb2NaMoF6", "space_group": "Fm-3m", "property": "Bader charges", "method": {"name": "r²SCAN+U (U = 2.7 eV on Mo), with Bader's analysis of the density", "program": "our DFT code", "known_error": "In our tests on over 100 crystals, our DFT code's and VASP's mean charges of an element differed by 0.01 e in the median, and by about 0.3 e at most, in perchlorates, where our DFT code's match a calculation with all the electrons."}, "notes": ["A Bader charge is not an oxidation state: in a salt it's usually smaller, and in an alloy it also counts how the atoms share the space.", "Our own script averages the atoms' charges, and gives any maximum of the density on a bond between two like atoms of a non-metal or metalloid to those atoms.", "The remaining notes are on the crystal's structure and ground state.", "The gap in r²SCAN+U may be too narrow, but a U on Mo or W can also open a gap in a crystal that is really a metal.", "r²SCAN+U can choose the wrong magnetic order, or give one to a crystal that really has none."], "caution": "The crystal's structure or ground state is in some doubt; see the notes after the results.", "values": {"mean_charges_e": {"Rb": 0.91, "Na": 0.9, "Mo": 2.14, "F": -0.81}, "mean_basin_volumes_Å3": {"Rb": 24.4, "Na": 7.6, "Mo": 12.3, "F": 15.2}}, "structure": {"cell": {"a": 8.618}, "sites": [["Rb", "8c", 0.25, 0.25, 0.25], ["Na", "4a", 0, 0, 0], ["Mo", "4b", 0.5, 0.5, 0.5], ["F", "24e", 0.2607, 0, 0]], "relaxed_in": "r²SCAN+U (U = 2.7 eV on Mo)", "starting_structure": "a measured one from the Crystallography Open Database"}, "ground_state": {"method": "r²SCAN+U", "program": "our DFT code", "energy_above_hull_meV_per_atom": 0, "magnetic_order": "ferromagnetic", "kind_of_order_is_decided_in_this_method": false}, "notes_on_the_results": {"notes": ["The remaining notes are on the crystal's structure and ground state.", "The magnetic order is undecided, since the lowest states are too close to rank with confidence.", "The gap depends on the order: in r²SCAN+U and on the same k-points, another state, with opposed spins and no net moment, has a gap that is 0.12 eV wider."]}, "run_times": {"this_property": ["Our DFT code, r²SCAN+U single point with Bader charges (10 atoms, 6×6×6 k-mesh, spin-polarised): 14 s on 4 vCPUs (AMD EPYC)."]}}